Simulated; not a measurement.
{"formula": "Tl2HgSiSe4", "space_group": "I-42m", "property": "Bader charges", "method": {"name": "r²SCAN+rVV10, with Bader's analysis of the density", "program": "our DFT code", "known_error": "In our tests on over 100 crystals, our DFT code's and VASP's mean charges of an element differed by 0.01 e in the median, and by about 0.3 e at most, in perchlorates, where our DFT code's match a calculation with all the electrons."}, "notes": ["A Bader charge is not an oxidation state: in a salt it's usually smaller, and in an alloy it also counts how the atoms share the space.", "Our own script averages the atoms' charges, and gives any maximum of the density on a bond between two like atoms of a non-metal or metalloid to those atoms.", "The values leave out spin–orbit coupling.", "The remaining notes are on the crystal's structure and ground state.", "Without spin–orbit coupling, a narrow gap in r²SCAN+rVV10 of a compound of Sb, Te, Hg or Tl can be too wide as well as too narrow.", "With spin–orbit coupling a gap in r²SCAN+rVV10 is usually too narrow, so it needn't be nearer the real one than the gap without."], "structure": {"cell": {"a": 7.969, "c": 6.744}, "sites": [["Tl", "4c", 0, 0.5, 0], ["Hg", "2a", 0, 0, 0], ["Si", "2b", 0, 0, 0.5], ["Se", "8i", 0.1627, 0.1627, 0.294]], "relaxed_in": "r²SCAN+rVV10", "starting_structure": "a calculated one from the Materials Project"}, "values": {"mean_charges_e": {"Tl": 0.57, "Hg": 0.44, "Si": 2.17, "Se": -0.94}, "mean_basin_volumes_Å3": {"Tl": 27.6, "Hg": 24.4, "Si": 8.6, "Se": 31.4}}, "ground_state": {"method": "r²SCAN+rVV10", "program": "our DFT code", "energy_above_hull_meV_per_atom": 0, "magnetic_order": "none"}, "run_times": {"this_property": ["Our DFT code, r²SCAN+rVV10 single point with Bader charges (8 atoms, 192 k-points): 25 s on 4 vCPUs (AMD EPYC)."]}}